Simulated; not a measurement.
{"formula": "AuSbSe3", "space_group": "C2/m", "property": "effective masses", "method": {"name": "r²SCAN+rVV10 without spin–orbit coupling or phonons, as the bare bands' conductivity masses, averaged over each edge's carriers at 300 K", "program": "The DFT code and BoltzTraP2 26.3.1"}, "notes": ["A carrier's mass is the harmonic mean over directions.", "The distance to the next band is the least at one k-point, among the states within 0.1 eV of the edge.", "Coordinates of k are in the reciprocal axes of the conventional cell.", "The remaining notes are on the crystal's structure and ground state.", "Without spin–orbit coupling, a narrow gap in r²SCAN+rVV10 of a compound of Sb, Te, Hg or Tl can be too wide as well as too narrow."], "caution": "Some of these results are doubtful; see the notes after them.", "structure": {"cell": {"a": 7.119, "b": 11.38, "c": 7.518, "beta": 117.78}, "sites": [["Au", "4g", 0, 0.1718, 0], ["Sb", "4h", 0, 0.1772, 0.5], ["Se", "4i", 0.0276, 0, 0.2177], ["Se", "8j", 0.0446, 0.3273, 0.2581]], "relaxed_in": "r²SCAN+rVV10", "starting_structure": "a calculated one from the Open Quantum Materials Database"}, "values": {"electron_mass_mₑ": 0.66, "electron_masses_by_direction_mₑ": {"along b": 0.48, "at 3° from c": 0.58, "at 3° from the normal to the bc plane": 1.4}, "electron_density_of_states_mass_mₑ": 0.98, "effective_density_of_conduction_states_at_300_K_per_cm3": 2.4e+19, "conduction_bottom_at": "near k = (0.03, 0, −0.08)", "distance_to_the_next_conduction_band_eV": 0.52, "hole_mass_mₑ": 0.45, "hole_masses_by_direction_mₑ": {"at 9° from c": 0.23, "along b": 0.6, "at 9° from the normal to the bc plane": 1.4}, "hole_density_of_states_mass_mₑ": 2.3, "effective_density_of_valence_states_at_300_K_per_cm3": 8.6e+19, "valence_top_at": "near k = (0.38, 0.37, 0.05)", "distance_to_the_next_valence_band_eV": 0.32}, "ground_state": {"method": "r²SCAN+rVV10", "program": "dft", "energy_above_hull_meV_per_atom": 58, "magnetic_order": "none"}, "notes_on_the_results": {"notes": ["HSE06 puts the valence top near k = (0, 0.52, 0), so the holes' masses may differ from these.", "The gap of these bands, 0.24 eV, is well under HSE06's with spin–orbit coupling, 0.51, so a light band's mass is probably too light."], "on_the_method": {"known_error": "These bands' gap is far from HSE06's, which our tests don't cover, and a light band's mass can then be off by a factor of two or more."}}, "run_times": {"this_property": ["r²SCAN+rVV10 single point with band energies, 6 runs (10 atoms, 84 k-points): from 9 s (bands at 63 k-points) to 29 s (bands at 320 k-points) on 16 vCPUs (AMD EPYC), summing to 2.0 min.", "r²SCAN+rVV10 single point with band energies (10 atoms, 84 k-points, bands at 2 k-points): 10 s on 4 vCPUs (AMD EPYC).", "BoltzTraP2, band interpolation and Boltzmann transport (10 atoms, 4 bands, 751 irreducible k-points): 24 s on 4 vCPUs (AMD EPYC).", "Together these used 34 vCPU-minutes."]}}